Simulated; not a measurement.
{"property": "energy of a planar fault in a random alloy", "host": "Si", "host_structure": "diamond-cubic", "alloy": "Si(1−x)Sn(x) at x = 0.083", "fault": "intrinsic stacking fault on (1 1 1)", "series": ["The intrinsic stacking fault on (1 1 1) in diamond-cubic Si(1−x)Sn(x)", "The intrinsic stacking fault on (1 1 1) in diamond-cubic Si with a guest on a twelfth of the sites of Si"], "definition": "The energy is the excess over the same cell before it slips, for each unit of area. It's the mean over six planes, each slipped in turn in its three directions, with no atoms changing places, and so with no segregation. The alloy is taken as random, in the host's structure, and needn't be stable so.", "method": "r²SCAN, with plane waves and PAW, in a leaning periodic cell of 144 atoms with no vacuum, and one fault in its 19 Å. The cell is a special quasirandom one of our own making, with as many guests in each plane, annealed so that their pairs, and the changes in those on slipping, are near a random alloy's. Its volume and atoms were relaxed. After each slip the atoms and the cell's height relaxed again. The plane waves faded out smoothly about a cutoff of 300 eV, with Gaussian smearing of 0.02 eV, and energies are taken to zero width. It was relaxed on 2×2×1 k-points, and its energy is on 3×3×2. The DFT code's search for lower electronic states ran on each final structure, and included magnetic ones. HSE06 and PBEsol repeated every slip as single points on r²SCAN's structures, at 300 and 300 eV. The structures were scaled by 0.998 for PBEsol, which brings the pure host to that functional's own volume. HSE06 took the coarser mesh, and its energies add r²SCAN's change from that to the finer one. There is no spin–orbit coupling, and no vibration or temperature. r²SCAN took 3 such cells, from different seeds, and the energy is their mean. The other methods took the first alone, and add r²SCAN's change from that to the mean. The details below are the first's.", "known_errors": "The changes from the pure host missed their check against six measured alloys, of Cu, Ag, Ni and Ge. All fell, as measured, but five fell too far, and the median error was 91% (19 mJ/m²). In Cu that can take the energy below zero, where the measured ones stay positive. The one semiconductor was GeSi, whose measured change is within its own error. Real alloys needn't be random. Denser k-meshes moved three metallic alloys' energies by about 2 mJ/m² or less, which is up to a third of a small one. Six pure metals in this short cell were within 3 mJ/m² of their own records, which is 16% for Ag. Dilute cells from different seeds can be alike, and then understate the error.", "fault_energy_mJ_per_m2": {"r2SCAN": 48.2, "HSE06": 46.1, "PBEsol": 30.4}, "agreement": "The methods agree on the sign. They span 17.8, or 43% of their mean size.", "by_cell_r2SCAN_mJ_per_m2": [49.3, 47.0, 48.4], "by_slip_mJ_per_m2": {"r2SCAN": [58.0, 55.7, 51.1, 49.4, 56.0, 43.6, 45.5, 55.4, 55.2, 46.8, 54.9, 36.1, 38.2, 53.6, 51.4, 53.3, 51.0, 32.0], "HSE06": [56.2, 53.6, 48.9, 47.3, 53.9, 41.6, 43.6, 53.2, 53.3, 44.4, 53.1, 34.2, 36.1, 51.4, 49.1, 51.0, 48.9, 29.6], "PBEsol": [39.9, 37.6, 31.3, 32.5, 37.6, 25.9, 27.8, 36.4, 38.4, 28.3, 37.2, 21.2, 21.9, 35.1, 32.6, 35.2, 32.4, 15.5]}, "standard_deviation_of_single_slips_r2SCAN_mJ_per_m2": 7.5, "at_the_fault_r2SCAN": {"on_the_coarser_mesh_mJ_per_m2": 49.4, "expansion_along_the_normal_ang": 0.04, "bonds_across_a_plane": {"Si–Si": {"count": 30.2, "mean_ang": 2.37}, "Si–Sn": {"count": 5.7, "mean_ang": 2.558}, "Sn–Sn": {"count": 0.2, "mean_ang": 2.733}}}, "before_the_slip_r2SCAN": {"a_ang": 5.534, "a_over_the_host's": 1.0164, "bonds_in_the_cell": {"Si–Si": {"count": 242.0, "mean_ang": 2.369}, "Si–Sn": {"count": 44.0, "mean_ang": 2.549}, "Sn–Sn": {"count": 2.0, "mean_ang": 2.718}}, "mean_bader_charges_e": {"Si": -0.01, "Sn": 0.16}, "cell_ang": [[11.738, -6.777, 0.0], [0.0, 13.554, 0.0], [0.0, 0.0, 19.169]], "atoms_ang": ["Si 1.956 1.129 0.403", "Si 3.970 4.452 0.409", "Si 5.844 1.154 0.392", "Si 7.853 4.447 0.395", "Si 9.777 1.122 0.405", "Si 0.012 11.248 0.421", "Si 1.918 7.972 0.381", "Si 3.842 -2.204 0.401", "Sn 5.905 7.932 0.431", "Si 7.676 -2.124 0.305", "Si 9.826 -5.815 0.456", "Si 0.113 4.576 0.400", "Si 1.955 1.125 2.792", "Si 4.091 4.411 2.754", "Si 5.843 1.141 2.779", "Si 7.858 4.514 2.773", "Si 9.809 1.162 2.793", "Si -0.004 11.302 2.808", "Si 1.962 8.099 2.724", "Si 3.860 -2.234 2.781", "Si 5.869 7.871 2.981", "Sn 7.770 -2.254 2.850", "Si 9.790 -5.729 2.819", "Si -0.069 4.439 2.721", "Si 3.916 2.229 3.606", "Si 5.923 5.599 3.635", "Si 7.807 2.264 3.517", "Si 9.795 5.617 3.597", "Si 0.007 9.080 3.590", "Si 1.928 -1.128 3.596", "Si 3.929 9.090 3.611", "Si 5.685 -1.050 3.644", "Si 7.855 -4.671 3.700", "Si 9.908 -1.067 3.609", "Si -0.020 2.224 3.568", "Sn 2.011 5.667 3.462", "Si 3.935 2.214 5.996", "Si 5.909 5.652 6.016", "Si 7.798 2.405 5.851", "Si 9.788 5.684 5.969", "Si -0.003 9.063 5.964", "Si 1.938 -1.138 5.987", "Si 3.918 9.070 5.979", "Si 5.704 -1.190 5.982", "Si 7.849 -4.534 6.050", "Si 9.906 -1.194 5.964", "Si -0.009 2.209 5.950", "Sn 1.985 5.643 6.174", "Si 0.002 -0.007 6.738", "Si 1.946 3.189 6.843", "Si 3.866 -0.019 6.811", "Si 5.864 3.408 6.781", "Sn 7.806 0.021 6.770", "Si 9.767 3.431 6.587", "Si -0.112 6.881 6.889", "Si 1.969 10.160 6.773", "Si 4.075 6.887 6.841", "Si 5.865 -3.402 6.790", "Si 7.846 6.767 6.815", "Si 9.820 -3.419 6.797", "Si 0.037 0.178 9.097", "Si 1.946 3.351 9.190", "Si 3.918 -0.006 9.179", "Si 5.831 3.375 9.160", "Si 7.788 -0.030 9.334", "Sn 9.644 3.307 9.121", "Si -0.020 6.778 9.235", "Si 2.125 10.087 9.134", "Si 3.949 6.799 9.177", "Si 5.890 -3.392 9.191", "Si 7.802 6.798 9.191", "Si 9.777 -3.367 9.182", "Si 2.009 1.142 9.990", "Si 3.888 4.522 9.806", "Si 5.840 1.142 10.021", "Si 7.657 4.595 10.036", "Si 9.759 0.971 10.115", "Sn 0.127 11.367 10.038", "Si 1.975 7.877 9.987", "Si 3.971 -2.254 9.969", "Si 5.855 7.917 9.987", "Si 7.817 -2.274 9.986", "Si 9.782 -5.635 9.924", "Si 0.001 4.513 9.939", "Si 1.990 1.058 12.352", "Sn 3.893 4.501 12.379", "Si 5.859 1.134 12.399", "Si 7.861 4.535 12.390", "Si 9.781 1.158 12.447", "Si 0.047 11.277 12.580", "Si 1.907 7.934 12.383", "Si 3.915 -2.251 12.355", "Si 5.760 7.865 12.340", "Si 7.818 -2.113 12.343", "Si 9.919 -5.741 12.277", "Si -0.066 4.533 12.307", "Si 3.900 2.107 13.250", "Si 5.995 5.692 13.230", "Si 7.814 2.278 13.179", "Si 9.831 5.625 13.195", "Si -0.010 9.029 13.233", "Si 1.986 -1.142 13.241", "Si 3.868 9.055 13.141", "Si 5.853 -1.100 13.160", "Sn 7.847 -4.518 13.172", "Si 9.765 -1.083 13.176", "Si 0.063 2.248 12.976", "Si 1.779 5.704 13.186", "Si 3.949 2.249 15.613", "Si 6.028 5.593 15.576", "Si 7.849 2.257 15.554", "Si 9.801 5.605 15.578", "Si 0.001 9.012 15.604", "Si 1.992 -1.124 15.610", "Si 3.894 9.197 15.502", "Si 5.867 -1.075 15.548", "Si 7.743 -4.535 15.712", "Si 9.719 -1.080 15.552", "Sn -0.001 2.215 15.526", "Si 1.797 5.606 15.535", "Si 0.008 -0.163 16.441", "Si 2.059 3.435 16.425", "Si 3.920 0.009 16.417", "Si 5.929 3.358 16.351", "Si 7.799 0.045 16.348", "Si 9.783 3.361 16.375", "Si -0.063 6.764 16.412", "Si 1.941 10.193 16.354", "Sn 3.902 6.791 16.348", "Si 5.818 -3.303 16.345", "Si 7.908 6.750 16.416", "Si 9.645 -3.314 16.247", "Si 0.044 -0.075 18.812", "Si 2.009 3.384 18.801", "Si 3.902 0.027 18.787", "Si 5.897 3.381 18.731", "Si 7.800 0.089 18.734", "Si 9.805 3.356 18.770", "Si -0.008 6.806 18.793", "Si 1.956 10.184 18.729", "Si 3.784 6.700 18.895", "Si 5.770 -3.218 18.696", "Si 7.954 6.639 18.755", "Sn 9.762 -3.400 18.755"]}, "run_times": ["r²SCAN relaxation of the perfect crystal, in the DFT code (2 atoms): 6 s on 8 vCPUs (AMD EPYC).", "r²SCAN relaxation and single point of the perfect alloy, in the DFT code, 3 runs (144 atoms): 222 to 250 s each on 16 vCPUs (AMD EPYC).", "r²SCAN relaxation and single point of the alloy, slipped on one plane, in the DFT code, 54 runs (144 atoms): 188 to 339 s each on 16 vCPUs (AMD EPYC).", "HSE06 single points on r²SCAN's structures, in the DFT code (144 atoms): 126 s on one H200.", "PBEsol search for the perfect crystal's volume, in the DFT code (2 atoms): 4 s on 8 vCPUs (AMD EPYC).", "PBEsol single points on r²SCAN's structures, in the DFT code, 19 runs (144 atoms): 79 to 111 s each on 16 vCPUs (AMD EPYC)."]}